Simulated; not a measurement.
{"series": "A free film of HfO2 with faces that come from the fluorite cube's {111}, 5 layers of cations thick, at its crystal's own lattice, with 2 × (O replaced by NH) on each face of the cell", "what_changes": "the phase and its face", "about": "These values are gathered from the members' own records, and the series may have further members that aren't given here. A pair of members is compared in the methods that have both. The methods disagree on it if two put it in opposite orders, each by more than any stated margin, and it's otherwise too close to tell if one is within that margin. Signs are counted likewise. A percentage is null where the mean size is within the margin. Agreement between methods doesn't show that they're right.", "quantities": [{"quantity": "the mean surface energy of its two faces, against free NH3 and H2O at 0 K, in J/m²", "methods_and_checks": ["Single points, in VASP unless another code is named, on r²SCAN+rVV10 structures that the learned potential PET-MAD searched, at 0 K with static nuclei. One-shot HSE06 is HSE06's energy and levels on r²SCAN+rVV10's orbitals, without self-consistency. It hasn't been checked against measurements. A search with twice the effort, from another seed, found a lower form, by over 0.02 J/m², in 3 of 34 films with an ending or moved ions that keep their phase. The largest gain was 0.09 J/m², or 8% of their mean surface energy. The records give the forms so found, but a film with no such start may have missed as much."], "members": [{"member": "cubic (Fm-3m), (111)", "note": "It has left its phase, as it was cut, and its middle fits the tetragonal (P4₂/nmc) crystal."}, {"member": "cubic P-43m (the rhombohedral R3m phase before any strain), (111)", "note": "It has left its phase, as it was cut, and its middle fits the polar orthorhombic (Pca2₁) crystal. Its cut leaves two unlike faces."}, {"member": "monoclinic (P2₁/c), (-111)", "r²SCAN+rVV10": 2.215, "r²SCAN": 1.998, "PBEsol": 1.814, "LDA": 2.039, "one-shot HSE06": 1.801}, {"member": "monoclinic (P2₁/c), (111)", "r²SCAN+rVV10": 2.353, "r²SCAN": 2.133, "PBEsol": 1.958, "LDA": 2.2, "one-shot HSE06": 1.941}, {"member": "non-polar orthorhombic (Pbcn), (111)", "note": "A film that we count as having left this phase is 0.32 J/m² lower in r²SCAN+rVV10. Any faces with which it leaves its phase are passed over, so its faces needn't be those that it has at other thicknesses. The bare film that its change counts from is only metastable, 0.27 J/m² over one that has left the phase, in r²SCAN+rVV10.", "r²SCAN+rVV10": 2.425, "r²SCAN": 2.246, "PBEsol": 2.018, "LDA": 2.193, "one-shot HSE06": 2.082}, {"member": "polar orthorhombic (Pca2₁), (111)", "note": "Its faces have over 11 μC/cm² of uncancelled charge."}, {"member": "polar orthorhombic (Pmn2₁), (011)", "note": "A film that we count as having left this phase is 0.76 J/m² lower in r²SCAN+rVV10. Its faces have over 11 μC/cm² of uncancelled charge. Any faces with which it leaves its phase are passed over, so its faces needn't be those that it has at other thicknesses. It may be partway to the tetragonal (P4₂/nmc) phase, whose crystal, turned and evenly strained, fits its middle better than its own does: the atoms are a root-mean-square 0.22 Å off, against 0.28."}, {"member": "polar orthorhombic (Pmn2₁), (110)", "r²SCAN+rVV10": 2.387, "r²SCAN": 2.162, "PBEsol": 1.987, "LDA": 2.235, "one-shot HSE06": 1.97}, {"member": "rhombohedral (R3), (111)", "note": "It has left its phase, as it was cut, and its middle fits the polar orthorhombic (Pca2₁) crystal."}, {"member": "tetragonal (P4₂/nmc), (101)", "note": "A film that we count as having left this phase is 0.08 J/m² lower in r²SCAN+rVV10. The bare film that its change counts from is only metastable, 0.09 J/m² over one that has left the phase, in r²SCAN+rVV10.", "r²SCAN+rVV10": 2.244, "r²SCAN": 2.025, "PBEsol": 1.883, "LDA": 2.123, "one-shot HSE06": 1.848}], "agreement": {"margin": 0.02, "all methods": {"on_each_member's_sign": {"agree": 5, "disagree": 0}, "on_each_pair's_order": {"agree": 8, "disagree": 1, "too_close_to_tell": 1}}, "r²SCAN against r²SCAN+rVV10": {"on_each_member's_sign": {"agree": 5, "disagree": 0}, "on_each_pair's_order": {"agree": 10, "disagree": 0}, "mean_difference": -0.212, "mean_absolute_difference_as_percent_of_the_mean_size": 9.1, "mean_absolute_difference_in_changes_between_members_as_percent_of_their_mean_size": 16.9}, "PBEsol against r²SCAN+rVV10": {"on_each_member's_sign": {"agree": 5, "disagree": 0}, "on_each_pair's_order": {"agree": 10, "disagree": 0}, "mean_difference": -0.393, "mean_absolute_difference_as_percent_of_the_mean_size": 16.9, "mean_absolute_difference_in_changes_between_members_as_percent_of_their_mean_size": 17.4}, "LDA against r²SCAN+rVV10": {"on_each_member's_sign": {"agree": 5, "disagree": 0}, "on_each_pair's_order": {"agree": 8, "disagree": 1, "too_close_to_tell": 1}, "mean_difference": -0.167, "mean_absolute_difference_as_percent_of_the_mean_size": 7.2, "mean_absolute_difference_in_changes_between_members_as_percent_of_their_mean_size": 43.7}, "one-shot HSE06 against r²SCAN+rVV10": {"on_each_member's_sign": {"agree": 5, "disagree": 0}, "on_each_pair's_order": {"agree": 10, "disagree": 0}, "mean_difference": -0.396, "mean_absolute_difference_as_percent_of_the_mean_size": 17.1, "mean_absolute_difference_in_changes_between_members_as_percent_of_their_mean_size": 29.5}}}, {"quantity": "the film's energy over the compound's usual crystal, against free NH3 and H2O at 0 K, in meV per cation", "methods_and_checks": ["Single points, in VASP unless another code is named, on r²SCAN+rVV10 structures that the learned potential PET-MAD searched, at 0 K with static nuclei. One-shot HSE06 is HSE06's energy and levels on r²SCAN+rVV10's orbitals, without self-consistency. It hasn't been checked against measurements. A search with twice the effort, from another seed, found a lower form, by over 0.02 J/m², in 3 of 34 films with an ending or moved ions that keep their phase. The largest gain was 0.09 J/m², or 8% of their mean surface energy. The records give the forms so found, but a film with no such start may have missed as much."], "members": [{"member": "cubic (Fm-3m), (111)", "note": "It has left its phase, as it was cut, and its middle fits the tetragonal (P4₂/nmc) crystal.", "r²SCAN+rVV10": 734.3, "r²SCAN": 695.8, "PBEsol": 642.2, "LDA": 681.6, "one-shot HSE06": 653.4}, {"member": "cubic P-43m (the rhombohedral R3m phase before any strain), (111)", "note": "It has left its phase, as it was cut, and its middle fits the polar orthorhombic (Pca2₁) crystal. Its cut leaves two unlike faces.", "r²SCAN+rVV10": 740.6, "r²SCAN": 693.2, "PBEsol": 643.8, "LDA": 695.2, "one-shot HSE06": 645.4}, {"member": "monoclinic (P2₁/c), (-111)", "r²SCAN+rVV10": 602.3, "r²SCAN": 543.2, "PBEsol": 493.2, "LDA": 554.4, "one-shot HSE06": 489.7}, {"member": "monoclinic (P2₁/c), (111)", "r²SCAN+rVV10": 713.7, "r²SCAN": 647.0, "PBEsol": 593.8, "LDA": 667.3, "one-shot HSE06": 588.6}, {"member": "non-polar orthorhombic (Pbcn), (111)", "note": "A film that we count as having left this phase is 0.32 J/m² lower in r²SCAN+rVV10. Any faces with which it leaves its phase are passed over, so its faces needn't be those that it has at other thicknesses. The bare film that its change counts from is only metastable, 0.27 J/m² over one that has left the phase, in r²SCAN+rVV10.", "r²SCAN+rVV10": 848.7, "r²SCAN": 767.3, "PBEsol": 739.3, "LDA": 843.3, "one-shot HSE06": 690.6}, {"member": "polar orthorhombic (Pca2₁), (111)", "note": "Its faces have over 11 μC/cm² of uncancelled charge.", "r²SCAN+rVV10": 722.7, "r²SCAN": 673.2, "PBEsol": 625.3, "LDA": 683.8, "one-shot HSE06": 625.4}, {"member": "polar orthorhombic (Pmn2₁), (011)", "note": "A film that we count as having left this phase is 0.76 J/m² lower in r²SCAN+rVV10. Its faces have over 11 μC/cm² of uncancelled charge. Any faces with which it leaves its phase are passed over, so its faces needn't be those that it has at other thicknesses. It may be partway to the tetragonal (P4₂/nmc) phase, whose crystal, turned and evenly strained, fits its middle better than its own does: the atoms are a root-mean-square 0.22 Å off, against 0.28.", "r²SCAN+rVV10": 831.2, "r²SCAN": 785.9, "PBEsol": 730.5, "LDA": 774.6, "one-shot HSE06": 739.1}, {"member": "polar orthorhombic (Pmn2₁), (110)", "r²SCAN+rVV10": 805.0, "r²SCAN": 754.5, "PBEsol": 693.5, "LDA": 751.6, "one-shot HSE06": 709.9}, {"member": "rhombohedral (R3), (111)", "note": "It has left its phase, as it was cut, and its middle fits the polar orthorhombic (Pca2₁) crystal.", "r²SCAN+rVV10": 730.6, "r²SCAN": 684.9, "PBEsol": 633.4, "LDA": 678.7, "one-shot HSE06": 636.5}, {"member": "tetragonal (P4₂/nmc), (101)", "note": "A film that we count as having left this phase is 0.08 J/m² lower in r²SCAN+rVV10. The bare film that its change counts from is only metastable, 0.09 J/m² over one that has left the phase, in r²SCAN+rVV10.", "r²SCAN+rVV10": 753.9, "r²SCAN": 712.4, "PBEsol": 660.3, "LDA": 707.0, "one-shot HSE06": 671.2}], "agreement": {"margin": 3.0, "all methods": {"on_each_member's_sign": {"agree": 10, "disagree": 0}, "on_each_pair's_order": {"agree": 39, "disagree": 4, "too_close_to_tell": 2}}, "r²SCAN against r²SCAN+rVV10": {"on_each_member's_sign": {"agree": 10, "disagree": 0}, "on_each_pair's_order": {"agree": 43, "disagree": 1, "too_close_to_tell": 1}, "mean_difference": -52.6, "mean_absolute_difference_as_percent_of_the_mean_size": 7.0, "mean_absolute_difference_in_changes_between_members_as_percent_of_their_mean_size": 18.4}, "PBEsol against r²SCAN+rVV10": {"on_each_member's_sign": {"agree": 10, "disagree": 0}, "on_each_pair's_order": {"agree": 44, "disagree": 0, "too_close_to_tell": 1}, "mean_difference": -103.0, "mean_absolute_difference_as_percent_of_the_mean_size": 13.7, "mean_absolute_difference_in_changes_between_members_as_percent_of_their_mean_size": 13.5}, "LDA against r²SCAN+rVV10": {"on_each_member's_sign": {"agree": 10, "disagree": 0}, "on_each_pair's_order": {"agree": 42, "disagree": 1, "too_close_to_tell": 2}, "mean_difference": -44.6, "mean_absolute_difference_as_percent_of_the_mean_size": 6.0, "mean_absolute_difference_in_changes_between_members_as_percent_of_their_mean_size": 17.5}, "one-shot HSE06 against r²SCAN+rVV10": {"on_each_member's_sign": {"agree": 10, "disagree": 0}, "on_each_pair's_order": {"agree": 42, "disagree": 3}, "mean_difference": -103.0, "mean_absolute_difference_as_percent_of_the_mean_size": 13.8, "mean_absolute_difference_in_changes_between_members_as_percent_of_their_mean_size": 31.3}}}, {"quantity": "the film's gap, in eV", "methods_and_checks": ["Single points, in VASP unless another code is named, on r²SCAN+rVV10 structures that the learned potential PET-MAD searched, at 0 K with static nuclei. One-shot HSE06 is HSE06's energy and levels on r²SCAN+rVV10's orbitals, without self-consistency. The crystals' ionisation energies in HSE06, one-shot or self-consistent, against 9 from photoemission on oxides and GaN: 7% off on average (our mark is 10%), and 3 are too large in size; the changes between them are 71% off (mark 50%), and 24 of 27 go the right way. This missed our marks. A search with twice the effort, from another seed, found a lower form, by over 0.02 J/m², in 3 of 34 films with an ending or moved ions that keep their phase. The largest gain was 0.09 J/m², or 8% of their mean surface energy. The records give the forms so found, but a film with no such start may have missed as much. With hydrogen on the faces, the levels depend on which of several nearly tied arrangements is lowest. In 33 of our first 94 watered films with several forms, those within 0.1 eV of each other differed by over 0.5 eV in the vacuum's step, and by up to 1.9 eV, or 30% of an ionisation energy. One-shot gaps are wider than self-consistent ones by 10% in TiO2, 32% in CeO2, and within 5% of them in our other compounds that had both."], "members": [{"member": "cubic (Fm-3m), (111)", "note": "It has left its phase, as it was cut, and its middle fits the tetragonal (P4₂/nmc) crystal.", "r²SCAN+rVV10": 4.04, "one-shot HSE06": 5.07}, {"member": "cubic P-43m (the rhombohedral R3m phase before any strain), (111)", "note": "It has left its phase, as it was cut, and its middle fits the polar orthorhombic (Pca2₁) crystal. Its cut leaves two unlike faces.", "r²SCAN+rVV10": 2.78, "one-shot HSE06": 3.8}, {"member": "monoclinic (P2₁/c), (-111)", "r²SCAN+rVV10": 4.14, "one-shot HSE06": 5.13}, {"member": "monoclinic (P2₁/c), (111)", "r²SCAN+rVV10": 4.44, "one-shot HSE06": 5.47}, {"member": "non-polar orthorhombic (Pbcn), (111)", "note": "A film that we count as having left this phase is 0.32 J/m² lower in r²SCAN+rVV10. Any faces with which it leaves its phase are passed over, so its faces needn't be those that it has at other thicknesses. The bare film that its change counts from is only metastable, 0.27 J/m² over one that has left the phase, in r²SCAN+rVV10.", "r²SCAN+rVV10": 3.82, "one-shot HSE06": 4.73}, {"member": "polar orthorhombic (Pca2₁), (111)", "note": "Its faces have over 11 μC/cm² of uncancelled charge.", "r²SCAN+rVV10": 3.31, "one-shot HSE06": 4.36}, {"member": "polar orthorhombic (Pmn2₁), (011)", "note": "A film that we count as having left this phase is 0.76 J/m² lower in r²SCAN+rVV10. Its faces have over 11 μC/cm² of uncancelled charge. Any faces with which it leaves its phase are passed over, so its faces needn't be those that it has at other thicknesses. It may be partway to the tetragonal (P4₂/nmc) phase, whose crystal, turned and evenly strained, fits its middle better than its own does: the atoms are a root-mean-square 0.22 Å off, against 0.28.", "r²SCAN+rVV10": 1.99, "one-shot HSE06": 2.86}, {"member": "polar orthorhombic (Pmn2₁), (110)", "r²SCAN+rVV10": 3.86, "one-shot HSE06": 4.97}, {"member": "rhombohedral (R3), (111)", "note": "It has left its phase, as it was cut, and its middle fits the polar orthorhombic (Pca2₁) crystal.", "r²SCAN+rVV10": 3.23, "one-shot HSE06": 4.25}, {"member": "tetragonal (P4₂/nmc), (101)", "note": "A film that we count as having left this phase is 0.08 J/m² lower in r²SCAN+rVV10. The bare film that its change counts from is only metastable, 0.09 J/m² over one that has left the phase, in r²SCAN+rVV10.", "r²SCAN+rVV10": 4.06, "one-shot HSE06": 5.09}], "agreement": {"margin": 0.05, "one-shot HSE06 against r²SCAN+rVV10": {"on_each_member's_sign": {"agree": 10, "disagree": 0}, "on_each_pair's_order": {"agree": 42, "disagree": 0, "too_close_to_tell": 3}, "mean_difference": 1.01, "mean_absolute_difference_as_percent_of_the_mean_size": 28.2, "mean_absolute_difference_in_changes_between_members_as_percent_of_their_mean_size": 8.9}}}, {"quantity": "the crystal's ionisation energy through the film's faces, as their mean, in eV", "methods_and_checks": ["Single points, in VASP unless another code is named, on r²SCAN+rVV10 structures that the learned potential PET-MAD searched, at 0 K with static nuclei. One-shot HSE06 is HSE06's energy and levels on r²SCAN+rVV10's orbitals, without self-consistency. The crystals' ionisation energies in HSE06, one-shot or self-consistent, against 9 from photoemission on oxides and GaN: 7% off on average (our mark is 10%), and 3 are too large in size; the changes between them are 71% off (mark 50%), and 24 of 27 go the right way. This missed our marks. A search with twice the effort, from another seed, found a lower form, by over 0.02 J/m², in 3 of 34 films with an ending or moved ions that keep their phase. The largest gain was 0.09 J/m², or 8% of their mean surface energy. The records give the forms so found, but a film with no such start may have missed as much. With hydrogen on the faces, the levels depend on which of several nearly tied arrangements is lowest. In 33 of our first 94 watered films with several forms, those within 0.1 eV of each other differed by over 0.5 eV in the vacuum's step, and by up to 1.9 eV, or 30% of an ionisation energy. One-shot gaps are wider than self-consistent ones by 10% in TiO2, 32% in CeO2, and within 5% of them in our other compounds that had both."], "members": [{"member": "cubic (Fm-3m), (111)", "note": "It has left its phase, as it was cut, and its middle fits the tetragonal (P4₂/nmc) crystal."}, {"member": "cubic P-43m (the rhombohedral R3m phase before any strain), (111)", "note": "It has left its phase, as it was cut, and its middle fits the polar orthorhombic (Pca2₁) crystal. Its cut leaves two unlike faces."}, {"member": "monoclinic (P2₁/c), (-111)", "r²SCAN+rVV10": 6.09, "one-shot HSE06": 6.82}, {"member": "monoclinic (P2₁/c), (111)", "r²SCAN+rVV10": 6.34, "one-shot HSE06": 7.07}, {"member": "non-polar orthorhombic (Pbcn), (111)", "note": "A film that we count as having left this phase is 0.32 J/m² lower in r²SCAN+rVV10. Any faces with which it leaves its phase are passed over, so its faces needn't be those that it has at other thicknesses. The bare film that its change counts from is only metastable, 0.27 J/m² over one that has left the phase, in r²SCAN+rVV10.", "r²SCAN+rVV10": 6.93, "one-shot HSE06": 7.66}, {"member": "polar orthorhombic (Pca2₁), (111)", "note": "Its faces have over 11 μC/cm² of uncancelled charge."}, {"member": "polar orthorhombic (Pmn2₁), (011)", "note": "A film that we count as having left this phase is 0.76 J/m² lower in r²SCAN+rVV10. Its faces have over 11 μC/cm² of uncancelled charge. Any faces with which it leaves its phase are passed over, so its faces needn't be those that it has at other thicknesses. It may be partway to the tetragonal (P4₂/nmc) phase, whose crystal, turned and evenly strained, fits its middle better than its own does: the atoms are a root-mean-square 0.22 Å off, against 0.28."}, {"member": "polar orthorhombic (Pmn2₁), (110)", "r²SCAN+rVV10": 6.23, "one-shot HSE06": 6.98}, {"member": "rhombohedral (R3), (111)", "note": "It has left its phase, as it was cut, and its middle fits the polar orthorhombic (Pca2₁) crystal."}, {"member": "tetragonal (P4₂/nmc), (101)", "note": "A film that we count as having left this phase is 0.08 J/m² lower in r²SCAN+rVV10. The bare film that its change counts from is only metastable, 0.09 J/m² over one that has left the phase, in r²SCAN+rVV10.", "r²SCAN+rVV10": 6.7, "one-shot HSE06": 7.41}], "agreement": {"margin": 0.05, "one-shot HSE06 against r²SCAN+rVV10": {"on_each_member's_sign": {"agree": 5, "disagree": 0}, "on_each_pair's_order": {"agree": 10, "disagree": 0}, "mean_difference": 0.73, "mean_absolute_difference_as_percent_of_the_mean_size": 11.3, "mean_absolute_difference_in_changes_between_members_as_percent_of_their_mean_size": 3.7}}}, {"quantity": "the energy of the change from the bare film, against free NH3 and H2O at 0 K, in eV for each (O replaced by NH)", "methods_and_checks": ["Single points, in VASP unless another code is named, on r²SCAN+rVV10 structures that the learned potential PET-MAD searched, at 0 K with static nuclei. One-shot HSE06 is HSE06's energy and levels on r²SCAN+rVV10's orbitals, without self-consistency. It hasn't been checked against measurements. A search with twice the effort, from another seed, found a lower form, by over 0.02 J/m², in 3 of 34 films with an ending or moved ions that keep their phase. The largest gain was 0.09 J/m², or 8% of their mean surface energy. The records give the forms so found, but a film with no such start may have missed as much."], "members": [{"member": "cubic (Fm-3m), (111)", "note": "It has left its phase, as it was cut, and its middle fits the tetragonal (P4₂/nmc) crystal.", "r²SCAN+rVV10": 0.809, "r²SCAN": 0.818, "PBEsol": 0.763, "LDA": 0.794, "one-shot HSE06": 0.73}, {"member": "cubic P-43m (the rhombohedral R3m phase before any strain), (111)", "note": "It has left its phase, as it was cut, and its middle fits the polar orthorhombic (Pca2₁) crystal. Its cut leaves two unlike faces.", "r²SCAN+rVV10": 0.886, "r²SCAN": 0.872, "PBEsol": 0.81, "LDA": 0.866, "one-shot HSE06": 0.745}, {"member": "monoclinic (P2₁/c), (-111)", "r²SCAN+rVV10": 0.966, "r²SCAN": 0.999, "PBEsol": 0.864, "LDA": 0.874, "one-shot HSE06": 0.912}, {"member": "monoclinic (P2₁/c), (111)", "r²SCAN+rVV10": 0.946, "r²SCAN": 0.98, "PBEsol": 0.844, "LDA": 0.843, "one-shot HSE06": 0.895}, {"member": "non-polar orthorhombic (Pbcn), (111)", "note": "A film that we count as having left this phase is 0.32 J/m² lower in r²SCAN+rVV10. Any faces with which it leaves its phase are passed over, so its faces needn't be those that it has at other thicknesses. The bare film that its change counts from is only metastable, 0.27 J/m² over one that has left the phase, in r²SCAN+rVV10.", "r²SCAN+rVV10": 1.079, "r²SCAN": 1.139, "PBEsol": 0.972, "LDA": 0.932, "one-shot HSE06": 1.091}, {"member": "polar orthorhombic (Pca2₁), (111)", "note": "Its faces have over 11 μC/cm² of uncancelled charge.", "r²SCAN+rVV10": 0.918, "r²SCAN": 0.952, "PBEsol": 0.833, "LDA": 0.837, "one-shot HSE06": 0.866}, {"member": "polar orthorhombic (Pmn2₁), (110)", "r²SCAN+rVV10": 1.06, "r²SCAN": 1.091, "PBEsol": 0.946, "LDA": 0.954, "one-shot HSE06": 0.989}, {"member": "tetragonal (P4₂/nmc), (101)", "note": "A film that we count as having left this phase is 0.08 J/m² lower in r²SCAN+rVV10. The bare film that its change counts from is only metastable, 0.09 J/m² over one that has left the phase, in r²SCAN+rVV10.", "r²SCAN+rVV10": 0.959, "r²SCAN": 0.989, "PBEsol": 0.895, "LDA": 0.901, "one-shot HSE06": 0.901}], "agreement": {"margin": 0.03, "all methods": {"on_each_member's_sign": {"agree": 8, "disagree": 0}, "on_each_pair's_order": {"agree": 19, "disagree": 0, "too_close_to_tell": 9}}, "r²SCAN against r²SCAN+rVV10": {"on_each_member's_sign": {"agree": 8, "disagree": 0}, "on_each_pair's_order": {"agree": 23, "disagree": 0, "too_close_to_tell": 5}, "mean_difference": 0.0271, "mean_absolute_difference_as_percent_of_the_mean_size": 3.2, "mean_absolute_difference_in_changes_between_members_as_percent_of_their_mean_size": 22.5}, "PBEsol against r²SCAN+rVV10": {"on_each_member's_sign": {"agree": 8, "disagree": 0}, "on_each_pair's_order": {"agree": 22, "disagree": 0, "too_close_to_tell": 6}, "mean_difference": -0.087, "mean_absolute_difference_as_percent_of_the_mean_size": 9.1, "mean_absolute_difference_in_changes_between_members_as_percent_of_their_mean_size": 26.9}, "LDA against r²SCAN+rVV10": {"on_each_member's_sign": {"agree": 8, "disagree": 0}, "on_each_pair's_order": {"agree": 20, "disagree": 0, "too_close_to_tell": 8}, "mean_difference": -0.0777, "mean_absolute_difference_as_percent_of_the_mean_size": 8.2, "mean_absolute_difference_in_changes_between_members_as_percent_of_their_mean_size": 51.4}, "one-shot HSE06 against r²SCAN+rVV10": {"on_each_member's_sign": {"agree": 8, "disagree": 0}, "on_each_pair's_order": {"agree": 22, "disagree": 0, "too_close_to_tell": 6}, "mean_difference": -0.0617, "mean_absolute_difference_as_percent_of_the_mean_size": 6.8, "mean_absolute_difference_in_changes_between_members_as_percent_of_their_mean_size": 43.6}}}, {"quantity": "the mean surface stress, in N/m", "methods_and_checks": ["Single points, in VASP unless another code is named, on r²SCAN+rVV10 structures that the learned potential PET-MAD searched, at 0 K with static nuclei. One-shot HSE06 is HSE06's energy and levels on r²SCAN+rVV10's orbitals, without self-consistency. It hasn't been checked against measurements. A search with twice the effort, from another seed, found a lower form, by over 0.02 J/m², in 3 of 34 films with an ending or moved ions that keep their phase. The largest gain was 0.09 J/m², or 8% of their mean surface energy. The records give the forms so found, but a film with no such start may have missed as much."], "members": [{"member": "cubic (Fm-3m), (111)", "note": "It has left its phase, as it was cut, and its middle fits the tetragonal (P4₂/nmc) crystal."}, {"member": "cubic P-43m (the rhombohedral R3m phase before any strain), (111)", "note": "It has left its phase, as it was cut, and its middle fits the polar orthorhombic (Pca2₁) crystal. Its cut leaves two unlike faces."}, {"member": "monoclinic (P2₁/c), (-111)", "r²SCAN+rVV10": 3.09}, {"member": "monoclinic (P2₁/c), (111)", "r²SCAN+rVV10": 3.05}, {"member": "non-polar orthorhombic (Pbcn), (111)", "note": "A film that we count as having left this phase is 0.32 J/m² lower in r²SCAN+rVV10. Any faces with which it leaves its phase are passed over, so its faces needn't be those that it has at other thicknesses. The bare film that its change counts from is only metastable, 0.27 J/m² over one that has left the phase, in r²SCAN+rVV10.", "r²SCAN+rVV10": 1.93}, {"member": "polar orthorhombic (Pca2₁), (111)", "note": "Its faces have over 11 μC/cm² of uncancelled charge."}, {"member": "polar orthorhombic (Pmn2₁), (011)", "note": "A film that we count as having left this phase is 0.76 J/m² lower in r²SCAN+rVV10. Its faces have over 11 μC/cm² of uncancelled charge. Any faces with which it leaves its phase are passed over, so its faces needn't be those that it has at other thicknesses. It may be partway to the tetragonal (P4₂/nmc) phase, whose crystal, turned and evenly strained, fits its middle better than its own does: the atoms are a root-mean-square 0.22 Å off, against 0.28."}, {"member": "polar orthorhombic (Pmn2₁), (110)", "r²SCAN+rVV10": 3.67}, {"member": "rhombohedral (R3), (111)", "note": "It has left its phase, as it was cut, and its middle fits the polar orthorhombic (Pca2₁) crystal."}, {"member": "tetragonal (P4₂/nmc), (101)", "note": "A film that we count as having left this phase is 0.08 J/m² lower in r²SCAN+rVV10. The bare film that its change counts from is only metastable, 0.09 J/m² over one that has left the phase, in r²SCAN+rVV10.", "r²SCAN+rVV10": 5.61}]}, {"quantity": "the vacuum's level beside the polarisation's negative face, over that beside its positive one, in eV", "methods_and_checks": ["Single points, in VASP unless another code is named, on r²SCAN+rVV10 structures that the learned potential PET-MAD searched, at 0 K with static nuclei. One-shot HSE06 is HSE06's energy and levels on r²SCAN+rVV10's orbitals, without self-consistency. It hasn't been checked against measurements. A search with twice the effort, from another seed, found a lower form, by over 0.02 J/m², in 3 of 34 films with an ending or moved ions that keep their phase. The largest gain was 0.09 J/m², or 8% of their mean surface energy. The records give the forms so found, but a film with no such start may have missed as much. With hydrogen on the faces, the levels depend on which of several nearly tied arrangements is lowest. In 33 of our first 94 watered films with several forms, those within 0.1 eV of each other differed by over 0.5 eV in the vacuum's step, and by up to 1.9 eV, or 30% of an ionisation energy."], "members": [{"member": "polar orthorhombic (Pca2₁), (111)", "note": "Its faces have over 11 μC/cm² of uncancelled charge.", "r²SCAN+rVV10": 1.49, "r²SCAN": 1.49, "PBEsol": 1.38, "LDA": 1.4}, {"member": "polar orthorhombic (Pmn2₁), (011)", "note": "A film that we count as having left this phase is 0.76 J/m² lower in r²SCAN+rVV10. Its faces have over 11 μC/cm² of uncancelled charge. Any faces with which it leaves its phase are passed over, so its faces needn't be those that it has at other thicknesses. It may be partway to the tetragonal (P4₂/nmc) phase, whose crystal, turned and evenly strained, fits its middle better than its own does: the atoms are a root-mean-square 0.22 Å off, against 0.28.", "r²SCAN+rVV10": 2.17, "r²SCAN": 2.17, "PBEsol": 1.96, "LDA": 1.95}, {"member": "rhombohedral (R3), (111)", "note": "It has left its phase, as it was cut, and its middle fits the polar orthorhombic (Pca2₁) crystal.", "r²SCAN+rVV10": 1.58, "r²SCAN": 1.59, "PBEsol": 1.45, "LDA": 1.48}], "agreement": {"margin": 0.05, "all methods": {"on_each_member's_sign": {"agree": 3, "disagree": 0}, "on_each_pair's_order": {"agree": 3, "disagree": 0}}, "r²SCAN against r²SCAN+rVV10": {"on_each_member's_sign": {"agree": 3, "disagree": 0}, "on_each_pair's_order": {"agree": 3, "disagree": 0}, "mean_difference": 0.00333, "mean_absolute_difference_as_percent_of_the_mean_size": 0.2, "mean_absolute_difference_in_changes_between_members_as_percent_of_their_mean_size": 1.5}, "PBEsol against r²SCAN+rVV10": {"on_each_member's_sign": {"agree": 3, "disagree": 0}, "on_each_pair's_order": {"agree": 3, "disagree": 0}, "mean_difference": -0.15, "mean_absolute_difference_as_percent_of_the_mean_size": 8.6, "mean_absolute_difference_in_changes_between_members_as_percent_of_their_mean_size": 14.7}, "LDA against r²SCAN+rVV10": {"on_each_member's_sign": {"agree": 3, "disagree": 0}, "on_each_pair's_order": {"agree": 3, "disagree": 0}, "mean_difference": -0.137, "mean_absolute_difference_as_percent_of_the_mean_size": 7.8, "mean_absolute_difference_in_changes_between_members_as_percent_of_their_mean_size": 19.1}}}, {"quantity": "the polar shift in the film's middle, as a percentage of the crystal's", "methods_and_checks": ["Single points, in VASP unless another code is named, on r²SCAN+rVV10 structures that the learned potential PET-MAD searched, at 0 K with static nuclei. One-shot HSE06 is HSE06's energy and levels on r²SCAN+rVV10's orbitals, without self-consistency. It hasn't been checked against measurements. A search with twice the effort, from another seed, found a lower form, by over 0.02 J/m², in 3 of 34 films with an ending or moved ions that keep their phase. The largest gain was 0.09 J/m², or 8% of their mean surface energy. The records give the forms so found, but a film with no such start may have missed as much. With hydrogen on the faces, the levels depend on which of several nearly tied arrangements is lowest. In 33 of our first 94 watered films with several forms, those within 0.1 eV of each other differed by over 0.5 eV in the vacuum's step, and by up to 1.9 eV, or 30% of an ionisation energy."], "members": [{"member": "polar orthorhombic (Pca2₁), (111)", "note": "Its faces have over 11 μC/cm² of uncancelled charge.", "r²SCAN+rVV10": 77.0}, {"member": "polar orthorhombic (Pmn2₁), (011)", "note": "A film that we count as having left this phase is 0.76 J/m² lower in r²SCAN+rVV10. Its faces have over 11 μC/cm² of uncancelled charge. Any faces with which it leaves its phase are passed over, so its faces needn't be those that it has at other thicknesses. It may be partway to the tetragonal (P4₂/nmc) phase, whose crystal, turned and evenly strained, fits its middle better than its own does: the atoms are a root-mean-square 0.22 Å off, against 0.28.", "r²SCAN+rVV10": 24.0}, {"member": "polar orthorhombic (Pmn2₁), (110)", "r²SCAN+rVV10": 101.0}, {"member": "rhombohedral (R3), (111)", "note": "It has left its phase, as it was cut, and its middle fits the polar orthorhombic (Pca2₁) crystal."}]}]}